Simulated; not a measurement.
{"formula": "Na2Rh2GeSe6", "space_group": "C2/m", "property": "refractive index and optical absorption", "method": {"name": "r²SCAN by independent particles, moved to HSE06's gap, without excitons, local fields, phonons or spin–orbit coupling", "program": "dft", "known_error": "In our tests on 54 crystals with direct gaps over 1.2 eV, it missed the refractive index measured below the gap by 3% on average, while Abbe numbers were about a quarter too high, and absorption near the edge was often only half the measured."}, "notes": ["The onsets share the error of HSE06's gap. In our tests on 13 compounds of Ru, Rh or Os without moments, to which it gave under 2.3 eV, HSE06's gap was always wider than the measured one, by 0.35 eV on average.", "Coordinates of k are in the reciprocal axes of the conventional cell.", "The remaining notes are on the crystal's structure and ground state.", "The gap in r²SCAN is typically 20 to 30% too narrow, by our tests."], "caution": "Some of these results are doubtful; see the notes after them.", "structure": {"cell": {"a": 6.408, "b": 11.186, "c": 7.21, "beta": 107.19}, "sites": [["Na", "4g", 0, 0.1645, 0], ["Rh", "4h", 0, 0.3325, 0.5], ["Ge", "2c", 0, 0, 0.5], ["Se", "4i", 0.2754, 0, 0.307], ["Se", "8j", 0.2349, 0.1717, 0.6933]], "relaxed_in": "r²SCAN", "starting_structure": "a calculated one from the Alexandria database"}, "values": {"refractive_index_at_long_wavelengths": 3.13, "electronic_permittivity": 9.82, "refractive_index_at_589_nm": 4.19, "refractive_index_at_589_nm_by_polarisation": {"perpendicular to the ab plane": 3.33, "along b": 4.41, "along a": 4.7}, "birefringence_at_long_wavelengths": 0.619, "birefringence_at_589_nm": 1.367, "abbe_number": null, "onset_of_direct_absorption_at_1_per_μm_eV": 2.07, "onset_above_band_gap_eV": 0.2, "onset_of_direct_absorption_at_10_per_μm_eV": 2.22, "direct_absorption_at_589_nm_per_μm": 3.3, "efficiency_of_an_ideal_solar_cell_0.5_μm_thick_by_direct_absorption_percent": 19.2}, "ground_state": {"method": "r²SCAN", "program": "dft", "energy_above_hull_meV_per_atom": 7, "magnetic_order": "none"}, "notes_on_the_results": {"notes": ["Every transition is moved up by 0.47 eV, which makes the least direct gap 1.98 eV, as in HSE06. The band gap in HSE06 is 1.87 eV, and without phonons nothing is absorbed between the two.", "The transition across r²SCAN's least direct gap, at a point near k = (0.57, 0, −0.57), is weak: its Kane energy 2|p|²/m is 0.02 eV, as a mean over polarisations. The first transition at that point whose mean Kane energy is 1 eV or more lies 2.32 eV higher.", "The polarisations' onsets lie close together: their spread, from where one reaches 1 per μm to where all do, is 0.07 eV.", "Up to 9 eV, the mean ε₂, smoothed by 0.1 eV, has peaks of 20 at 3.3 eV and 8.0 at 5.7 eV.", "Light of 589 nm lies above the direct gap, so the index there is the real part of a complex one, which we haven't tested and which can change fast with the wavelength. The mean index rises by 0.7866 from 656 to 486 nm, for an Abbe number of 4.1, which doesn't count, since the crystal absorbs at or near those wavelengths.", "Sunlight (AM1.5G) offers 17.9 mA/cm² above the band gap of 1.87 eV, of which a film 500 nm thick on a mirror, with no reflection at its front, absorbs 13.4 by direct transitions. With only the radiative loss of a perfect absorber with that gap, a film's efficiency would be 19.2%.", "Spin–orbit coupling, which is left out, narrows the band gap by 0.06 eV, and may move the onsets by as much."]}, "run_times": {"this_property": ["HSE06 single point with band energies, 2 runs (11 atoms, 80 k-points): 33 s (bands at 1 k-point) and 46 s (bands at 10 k-points) on 16 vCPUs (Intel Xeon).", "r²SCAN single point with independent-particle optics (11 atoms, 80 k-points, 138 bands, k·p interpolation between the k-points): 1.9 min on 4 vCPUs (Intel Xeon).", "r²SCAN single point with independent-particle optics (11 atoms, 80 k-points, 1 k-point for the optics, 29 empty bands): 36 s on 4 vCPUs (Intel Xeon).", "Together these used 31 vCPU-minutes."]}}